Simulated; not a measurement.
{"material": "amorphous Ga₀.₇Si₀.₃O₁.₆₅ on InGaAs₂", "family": "amorphous insulators on silicon, germanium and other cubic channels", "design": {"channel": "InGaAs2", "host": "Ga", "guest": "Si", "share": 0.3, "nitrogen": 0}, "what": "one cell of amorphous Ga₀.₇Si₀.₃O₁.₆₅", "formula": "Ga32O76Si14", "method": "Quenched from the melt with the learned potential PET-MAD, which also gave the vibrations, and relaxed with its cell in r²SCAN (our DFT code). The gap with vibrations is from one snapshot, so its difference from the gap at rest is noisy. A gap is at Γ. It passes over one filled level for every 20 anions, and up to as many empty ones that are spread over fewer than ten atoms. The optical permittivity is from r²SCAN in VASP.", "check_against_measurements": {"summary": "This method failed its check, against internal photoemission from one group on 12 channels and photoemission from seven groups on silicon. Between channels, a change in the insulator's conduction edge over the channel's valence edge was 0.68 eV off (root mean square), where 0.5 was allowed and predicting no change gives 0.70. A change of insulator was 0.69 eV off for electrons, against 0.64, and 0.87 for holes, against 0.92. Without silica, both were about twice as far off as predicting no change. Against internal photoemission, the conduction edges of insulators other than silica lay 0.5 eV too low on silicon, on average, and 0.5 eV too high on germanium. Barriers for holes were 0.7 eV too high on average, and Al₂O₃'s and HfO₂'s on silicon 0.9 to 2.3 eV too high. Nine of the alloy channels weren't compared, SiGe among them. The channel's gap, which the barrier for electrons subtracts, is unchecked, as are the density, the permittivity and the bonds.", "properties": {}}, "caveats": ["By our own rule, a cell is partly crystallised if its cations' strongest Bragg peak is over half a perfect crystal's. Glassy ones have 0.15 to 0.4 of it, and some lie between.", "The hybrid's gaps of these glasses can miss those of real films by about 2 eV either way. Silica's is 9.9 eV against a measured 8.9 (Afanas'ev and Stesmans, 2000)."], "quench_ps": 14.4, "partly_crystallised": false, "density_g_cm3": 3.817, "optical_permittivity_zz": 2.796, "gap_ev": {"r2scan": 3.19, "hse06": 4.364, "dielectric_dependent_pbe0": 6.215, "dielectric_dependent_pbe0_with_vibrations": 5.832}, "cations": {"Ga": {"anions_around": 4.219, "median_bond_angstrom": 1.861}, "Si": {"anions_around": 4.0, "median_bond_angstrom": 1.622}}, "largest_force_left_ev_angstrom": 0.029, "structure_from_learned_potential": {"lattice_angstrom": [[11.872, 0.0, 0.0], [0.0, 11.872, 0.0], [0.0, 0.0, 11.872]], "sites_fractional": [["O", 0.4806, 0.5123, 0.3493], ["O", 0.9084, 0.3909, 0.0182], ["O", 0.9223, 0.7139, 0.316], ["O", 0.4494, 0.1507, 0.095], ["Ga", 0.0322, 0.6563, 0.4941], ["O", 0.096, 0.6961, 0.8381], ["Ga", 0.5732, 0.8374, 0.9147], ["O", 0.9833, 0.0614, 0.7799], ["Ga", 0.7683, 0.9931, 0.0551], ["O", 0.1057, 0.7943, 0.4402], ["O", 0.6061, 0.7847, 0.6404], ["O", 0.9595, 0.1369, 0.5754], ["Ga", 0.2747, 0.2113, 0.3352], ["O", 0.9119, 0.7572, 0.5454], ["Ga", 0.3923, 0.4252, 0.4566], ["O", 0.2922, 0.0971, 0.914], ["Ga", 0.6122, 0.3636, 0.8391], ["Ga", 0.1822, 0.5999, 0.7499], ["Ga", 0.3531, 0.9696, 0.61], ["Ga", 0.298, 0.181, 0.0528], ["Si", 0.3464, 0.9758, 0.8741], ["O", 0.9675, 0.7023, 0.0994], ["Si", 0.0712, 0.3528, 0.7527], ["Ga", 0.1295, 0.4196, 0.4885], ["O", 0.1831, 0.7069, 0.0363], ["Ga", 0.5715, 0.2554, 0.0791], ["Si", 0.9143, 0.0449, 0.2922], ["O", 0.3551, 0.2579, 0.7014], ["Ga", 0.1041, 0.1774, 0.5551], ["O", 0.7422, 0.4381, 0.8656], ["O", 0.5821, 0.0969, 0.361], ["Ga", 0.4472, 0.5946, 0.8008], ["O", 0.4847, 0.1568, 0.5583], ["O", 0.3156, 0.4843, 0.1333], ["O", 0.3232, 0.5749, 0.9125], ["O", 0.1404, 0.462, 0.7901], ["Si", 0.9198, 0.8367, 0.6608], ["Ga", 0.2768, 0.2366, 0.8264], ["O", 0.357, 0.0938, 0.3856], ["O", 0.4799, 0.957, 0.505], ["O", 0.6212, 0.6329, 0.4799], ["O", 0.0505, 0.3332, 0.188], ["Si", 0.485, 0.7807, 0.175], ["Ga", 0.7992, 0.6614, 0.8076], ["O", 0.5387, 0.7124, 0.2808], ["O", 0.9424, 0.3664, 0.7979], ["O", 0.8335, 0.1032, 0.9656], ["O", 0.8981, 0.0046, 0.1597], ["O", 0.4849, 0.3753, 0.5595], ["O", 0.7036, 0.8623, 0.4059], ["O", 0.0864, 0.147, 0.0225], ["Ga", 0.1448, 0.8942, 0.5514], ["Si", 0.6335, 0.6481, 0.6202], ["O", 0.7758, 0.1319, 0.7248], ["O", 0.7613, 0.6417, 0.1698], ["O", 0.5454, 0.5735, 0.6865], ["O", 0.9317, 0.9448, 0.3805], ["O", 0.8865, 0.784, 0.7783], ["O", 0.457, 0.7427, 0.8719], ["Si", 0.4773, 0.2677, 0.6407], ["Si", 0.6729, 0.1264, 0.2638], ["Ga", 0.0723, 0.1847, 0.1683], ["Si", 0.994, 0.4303, 0.1189], ["O", 0.6501, 0.0358, 0.1549], ["Si", 0.8734, 0.4363, 0.8936], ["O", 0.2315, 0.1796, 0.1904], ["Ga", 0.2943, 0.6687, 0.5572], ["O", 0.3999, 0.9956, 0.7512], ["O", 0.2654, 0.4978, 0.4963], ["O", 0.4091, 0.6915, 0.4599], ["O", 0.8216, 0.8498, 0.0496], ["O", 0.0926, 0.8905, 0.1924], ["O", 0.0566, 0.8677, 0.6804], ["O", 0.2833, 0.8352, 0.5876], ["O", 0.0913, 0.5092, 0.0571], ["O", 0.1707, 0.2651, 0.4393], ["Ga", 0.9769, 0.8714, 0.0947], ["Ga", 0.7124, 0.1158, 0.8617], ["Ga", 0.6066, 0.8663, 0.516], ["Ga", 0.1001, 0.852, 0.8374], ["O", 0.4464, 0.9065, 0.2107], ["O", 0.4925, 0.4549, 0.8738], ["O", 0.3883, 0.7105, 0.1124], ["Ga", 0.8494, 0.822, 0.4096], ["Si", 0.4772, 0.0853, 0.4437], ["O", 0.7579, 0.6197, 0.6669], ["Ga", 0.4967, 0.0045, 0.1072], ["O", 0.0218, 0.1258, 0.2983], ["O", 0.3264, 0.6239, 0.7029], ["Ga", 0.0466, 0.6359, 0.9744], ["O", 0.141, 0.6525, 0.6055], ["O", 0.1282, 0.2399, 0.8018], ["O", 0.6308, 0.2335, 0.9374], ["Ga", 0.112, 0.7798, 0.2863], ["Si", 0.8928, 0.6401, 0.2024], ["O", 0.582, 0.2683, 0.7249], ["Ga", 0.9873, 0.0797, 0.9301], ["O", 0.6502, 0.2471, 0.2088], ["O", 0.6587, 0.9739, 0.9215], ["Si", 0.893, 0.0779, 0.6795], ["O", 0.0168, 0.5133, 0.4525], ["O", 0.5009, 0.3919, 0.0948], ["O", 0.5872, 0.8037, 0.0801], ["O", 0.3737, 0.3313, 0.33], ["Ga", 0.7258, 0.7305, 0.0554], ["O", 0.855, 0.9513, 0.6299], ["O", 0.6877, 0.7131, 0.9055], ["O", 0.0835, 0.3325, 0.6155], ["Ga", 0.2121, 0.5967, 0.1432], ["O", 0.1741, 0.6436, 0.2805], ["O", 0.2541, 0.8726, 0.8765], ["Ga", 0.3812, 0.4472, 0.9875], ["Ga", 0.4283, 0.4314, 0.2241], ["O", 0.7958, 0.1121, 0.315], ["O", 0.3098, 0.3079, 0.9622], ["O", 0.0239, 0.9209, 0.9516], ["Si", 0.514, 0.64, 0.3935], ["O", 0.9059, 0.5739, 0.8942], ["O", 0.9317, 0.5116, 0.2091], ["O", 0.1998, 0.0426, 0.5699], ["O", 0.4428, 0.9436, 0.9679], ["Ga", 0.3252, 0.7254, 0.9676]]}, "structure_after_r2scan": {"lattice_angstrom": [[11.935, -0.007, 0.05], [-0.007, 11.961, -0.219], [0.05, -0.219, 11.707]], "sites_fractional": [["O", 0.4767, 0.5101, 0.3576], ["O", 0.9043, 0.393, 0.0155], ["O", 0.9308, 0.7212, 0.3118], ["O", 0.4552, 0.1528, 0.1053], ["Ga", 0.0502, 0.6598, 0.4797], ["O", 0.0944, 0.6947, 0.8328], ["Ga", 0.5738, 0.8341, 0.9154], ["O", 0.9819, 0.0694, 0.7751], ["Ga", 0.7668, 0.9913, 0.0573], ["O", 0.1128, 0.8059, 0.4372], ["O", 0.6083, 0.7856, 0.6425], ["O", 0.9528, 0.132, 0.5678], ["Ga", 0.2779, 0.2062, 0.3333], ["O", 0.9227, 0.7542, 0.5419], ["Ga", 0.3939, 0.4163, 0.4631], ["O", 0.2885, 0.0973, 0.9212], ["Ga", 0.6117, 0.3509, 0.837], ["Ga", 0.1787, 0.6008, 0.7344], ["Ga", 0.3562, 0.9981, 0.6132], ["Ga", 0.3094, 0.1838, 0.0587], ["Si", 0.3459, 0.976, 0.8809], ["O", 0.9664, 0.703, 0.0918], ["Si", 0.0695, 0.3544, 0.7507], ["Ga", 0.1323, 0.4132, 0.4879], ["O", 0.1841, 0.6995, 0.0326], ["Ga", 0.5764, 0.2568, 0.0854], ["Si", 0.9142, 0.0479, 0.2954], ["O", 0.3467, 0.2584, 0.7074], ["Ga", 0.0957, 0.1763, 0.546], ["O", 0.7393, 0.429, 0.8609], ["O", 0.5841, 0.1104, 0.3709], ["Ga", 0.4485, 0.5906, 0.8011], ["O", 0.4516, 0.1301, 0.5668], ["O", 0.318, 0.4889, 0.1363], ["O", 0.3342, 0.5707, 0.9175], ["O", 0.1351, 0.4686, 0.7811], ["Si", 0.9262, 0.8344, 0.6604], ["Ga", 0.27, 0.2344, 0.8347], ["O", 0.3594, 0.0857, 0.3711], ["O", 0.4845, 0.9465, 0.4911], ["O", 0.6209, 0.6373, 0.476], ["O", 0.0471, 0.3377, 0.1873], ["Si", 0.4861, 0.7836, 0.1797], ["Ga", 0.801, 0.6613, 0.8043], ["O", 0.5356, 0.7069, 0.2792], ["O", 0.9403, 0.3665, 0.7924], ["O", 0.828, 0.0985, 0.9658], ["O", 0.8959, 0.0049, 0.1611], ["O", 0.4866, 0.3442, 0.55], ["O", 0.7115, 0.8592, 0.4068], ["O", 0.0741, 0.1504, 0.0213], ["Ga", 0.1483, 0.9046, 0.554], ["Si", 0.6313, 0.6493, 0.6186], ["O", 0.7716, 0.1248, 0.7234], ["O", 0.7632, 0.648, 0.1712], ["O", 0.5365, 0.5751, 0.6745], ["O", 0.9355, 0.9486, 0.3802], ["O", 0.8883, 0.7818, 0.776], ["O", 0.4585, 0.7408, 0.8738], ["Si", 0.4666, 0.2525, 0.6436], ["Si", 0.6758, 0.1316, 0.2706], ["Ga", 0.0694, 0.1892, 0.169], ["Si", 0.992, 0.4312, 0.1162], ["O", 0.6511, 0.0377, 0.1611], ["Si", 0.8691, 0.4351, 0.8901], ["O", 0.2279, 0.1794, 0.1879], ["Ga", 0.3084, 0.7028, 0.574], ["O", 0.4025, 0.999, 0.7593], ["O", 0.2675, 0.4805, 0.5094], ["O", 0.41, 0.6988, 0.4619], ["O", 0.82, 0.8491, 0.0461], ["O", 0.0934, 0.8924, 0.1833], ["O", 0.0607, 0.8703, 0.6829], ["O", 0.2894, 0.8589, 0.5948], ["O", 0.0898, 0.5067, 0.0525], ["O", 0.1692, 0.2593, 0.4335], ["Ga", 0.9742, 0.8734, 0.09], ["Ga", 0.7088, 0.1081, 0.8624], ["Ga", 0.608, 0.8588, 0.5128], ["Ga", 0.105, 0.8489, 0.8386], ["O", 0.458, 0.9106, 0.2235], ["O", 0.4974, 0.4495, 0.8681], ["O", 0.3842, 0.7218, 0.1167], ["Ga", 0.8572, 0.826, 0.4141], ["Si", 0.4745, 0.0711, 0.4357], ["O", 0.7528, 0.6158, 0.6644], ["Ga", 0.4985, 0.0058, 0.1148], ["O", 0.0194, 0.1309, 0.3001], ["O", 0.3257, 0.6372, 0.7116], ["Ga", 0.0481, 0.6313, 0.9681], ["O", 0.155, 0.667, 0.5954], ["O", 0.1248, 0.2492, 0.8094], ["O", 0.6299, 0.2291, 0.9394], ["Ga", 0.1062, 0.7875, 0.2809], ["Si", 0.895, 0.6449, 0.198], ["O", 0.5727, 0.2491, 0.7251], ["Ga", 0.9808, 0.0785, 0.928], ["O", 0.658, 0.2496, 0.2136], ["O", 0.6542, 0.9705, 0.9237], ["Si", 0.8905, 0.0756, 0.6752], ["O", 0.0261, 0.5137, 0.4568], ["O", 0.5042, 0.3924, 0.0985], ["O", 0.5873, 0.8026, 0.0821], ["O", 0.374, 0.327, 0.3268], ["Ga", 0.7252, 0.7307, 0.0555], ["O", 0.8593, 0.9455, 0.628], ["O", 0.6875, 0.7108, 0.9034], ["O", 0.0789, 0.3265, 0.6124], ["Ga", 0.2075, 0.5937, 0.1419], ["O", 0.1619, 0.6481, 0.2789], ["O", 0.2556, 0.8721, 0.8791], ["Ga", 0.3903, 0.4462, 0.9887], ["Ga", 0.4243, 0.4316, 0.2277], ["O", 0.7962, 0.1136, 0.3239], ["O", 0.3172, 0.3073, 0.9684], ["O", 0.0205, 0.9224, 0.9468], ["Si", 0.5114, 0.6397, 0.3939], ["O", 0.9017, 0.5716, 0.89], ["O", 0.9307, 0.5173, 0.2068], ["O", 0.197, 0.0532, 0.5706], ["O", 0.4388, 0.9448, 0.9769], ["Ga", 0.3271, 0.7234, 0.9696]]}, "run_times": ["r²SCAN and HSE06 on the channel's crystal in our DFT code (8 atoms): 279 s on 16 vCPUs (AMD EPYC).", "melt, quench and vibrations of the glass with PET-MAD, 6 runs (122 atoms): 1,129 to 1,487 s each on 4 vCPUs (Intel Xeon).", "r²SCAN relaxation of the glass in our DFT code, 6 runs (122 atoms): 143 to 1,063 s each on 16 vCPUs (AMD EPYC, Intel Xeon).", "levels of the glass in our DFT code, once with HSE06 and twice with dielectric-dependent PBE0, 6 runs (122 atoms): 358 to 1,308 s each on 16 vCPUs (AMD EPYC, Intel Xeon).", "melt and quench of the insulator on the channel with PET-MAD, 10 runs (267 atoms): 806 to 2,492 s each on 16 vCPUs (AMD EPYC, Intel Xeon).", "r²SCAN relaxation of the stack in our DFT code, 10 runs (267 atoms): 362 to 891 s each on 16 vCPUs (AMD EPYC, Intel Xeon)."]}